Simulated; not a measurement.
{"formula": "C7H13N5", "space_group": "P-1", "property": "effective masses", "method": {"name": "r²SCAN+rVV10 without spin–orbit coupling or phonons, as the bare bands' conductivity masses, averaged over each edge's carriers at 300 K", "program": "The DFT code and BoltzTraP2 26.3.1"}, "notes": ["A carrier's mass is the harmonic mean over directions.", "The distance to the next band is the least at one k-point, among the states within 0.1 eV of the edge.", "Values are capped at 50 mₑ. A heavier mass is only rough, and the interpolation's noise can make it far too light.", "Coordinates of k are in the reciprocal axes of the conventional cell.", "The remaining notes are on the crystal's structure and ground state.", "In a crystal of molecules, the gap in r²SCAN+rVV10 was typically 35 to 45% narrower than by G₀W₀ in our tests."], "caution": "Some of these results are doubtful; see the notes after them.", "values": {"electron_mass_mₑ": 8.4, "electron_masses_by_direction_mₑ": {"at 7° from a": 4.1, "at 17° from [111]": 14, "at 15° from [01−1]": 26}, "electron_density_of_states_mass_mₑ": 9.2, "effective_density_of_conduction_states_at_300_K_per_cm3": 7.1e+20, "conduction_bottom_at": "near k = (−0.55, 0.36, 0.25)", "distance_to_the_next_conduction_band_eV": 0.02, "hole_mass_mₑ": 6.6, "hole_masses_by_direction_mₑ": {"at 9° from c": 3.2, "at 10° from the normal to the bc plane": 7.5, "at 4° from the normal to the ac plane": "over 50"}, "hole_density_of_states_mass_mₑ": 7.2, "effective_density_of_valence_states_at_300_K_per_cm3": 4.9e+20, "valence_top_at": "zone-boundary point k = (−0.5, 0.5, 0.5)", "distance_to_the_next_valence_band_eV": 0.03}, "structure": {"cell": {"a": 6.048, "b": 8.052, "c": 8.581, "alpha": 89.57, "beta": 110.58, "gamma": 91.33}, "sites": [["C", "2i", 0.0679, 0.4381, 0.3087], ["C", "2i", 0.0721, 0.2651, 0.2419], ["C", "2i", 0.1037, 0.9091, 0.2807], ["C", "2i", 0.129, 0.014, 0.8015], ["C", "2i", 0.1638, 0.4773, 0.785], ["C", "2i", 0.3623, 0.7609, 0.8446], ["C", "2i", 0.3729, 0.5858, 0.7838], ["H", "2i", 0.053, 0.2661, 0.11], ["H", "2i", 0.0942, 0.4276, 0.4413], ["H", "2i", 0.1229, 0.8428, 0.6205], ["H", "2i", 0.1719, 0.3572, 0.7296], ["H", "2i", 0.173, 0.454, 0.9133], ["H", "2i", 0.1721, 0.0105, 0.9361], ["H", "2i", 0.2189, 0.5101, 0.3011], ["H", "2i", 0.2347, 0.2037, 0.3147], ["H", "2i", 0.2681, 0.08, 0.7704], ["H", "2i", 0.3785, 0.5918, 0.6579], ["H", "2i", 0.375, 0.7639, 0.975], ["H", "2i", 0.4995, 0.8425, 0.8286], ["H", "2i", 0.4611, 0.4685, 0.1377], ["N", "2i", 0.1308, 0.8374, 0.7464], ["N", "2i", 0.1901, 0.8611, 0.4397], ["N", "2i", 0.2565, 0.881, 0.2038], ["N", "2i", 0.4043, 0.8023, 0.4611], ["N", "2i", 0.4433, 0.8133, 0.3207]], "relaxed_in": "r²SCAN+rVV10", "starting_structure": "a measured one from the Crystallography Open Database"}, "ground_state": {"method": "r²SCAN+rVV10", "program": "dft", "energy_above_hull_meV_per_atom": 194, "magnetic_order": "none"}, "notes_on_the_results": {"notes": ["Holes, whose edge lies at the zone-boundary point k = (−0.5, 0.5, 0.5): 3.21 mₑ at 9° from c, 7.48 at 10° from the normal to the bc plane and 84 at 4° from the normal to the ac plane, with a harmonic mean of 6.56. Their density-of-states mass, with all bands and valleys, is 7.22 mₑ. At the edge's own wavevector, the next band lies 0.17 eV lower. Among the states within 0.1 eV of the edge, that vertical distance falls to about 0.03 eV.", "HSE06 puts the valence top at zone-boundary point k = (0, 0.5, −0.5), so the holes' masses may differ from these.", "The remaining notes are on the crystal's structure and ground state.", "Its volume ends 7% smaller than in the measured structure from which it began. The calculation leaves out thermal and zero-point expansion."], "on_the_method": {"known_error": "We have no test on crystals of molecules or on bands as narrow as its electrons' and holes', whose masses depend strongly on the functional, and whose real carriers often hop as small polarons."}}, "run_times": {"this_property": ["r²SCAN+rVV10 single point with band energies, 6 runs (50 atoms, 32 k-points): from 9 s (bands at 2 k-points) to 34 s (bands at 320 k-points) on 16 vCPUs (AMD EPYC), summing to 2.0 min.", "BoltzTraP2, band interpolation and Boltzmann transport (50 atoms, 11 bands, 352 irreducible k-points): 7 s on 4 vCPUs (Intel Xeon).", "Together these used 33 vCPU-minutes."]}}